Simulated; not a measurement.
{"formula": "C3H4N8O4", "space_group": "P-1", "property": "effective masses", "method": {"name": "r²SCAN+rVV10 without spin–orbit coupling or phonons, as the bare bands' conductivity masses, averaged over each edge's carriers at 300 K", "program": "The DFT code and BoltzTraP2 26.3.1"}, "notes": ["A carrier's mass is the harmonic mean over directions.", "The distance to the next band is the least at one k-point, among the states within 0.1 eV of the edge.", "A density-of-states mass gives the effective density of states at 300 K, and can lie under the conductivity mass where a band isn't parabolic.", "Values are capped at 50 mₑ. A heavier mass is only rough, and the interpolation's noise can make it far too light.", "Coordinates of k are in the reciprocal axes of the conventional cell.", "The remaining notes are on the crystal's structure and ground state.", "In a crystal of molecules, the gap in r²SCAN+rVV10 was typically 35 to 45% narrower than by G₀W₀ in our tests."], "values": {"electron_mass_mₑ": 9.4, "electron_masses_by_direction_mₑ": {"at 9° from c": 6.3, "at 13° from the normal to the ac plane": 9.6, "at 13° from a": 19}, "electron_density_of_states_mass_mₑ": 7.1, "effective_density_of_conduction_states_at_300_K_per_cm3": 4.8e+20, "conduction_bottom_at": "zone-boundary point k = (0.5, 0, −0.5)", "distance_to_the_next_conduction_band_eV": 0.04, "hole_mass_mₑ": 31, "hole_masses_by_direction_mₑ": {"at 15° from [101]": 19, "at 17° from b": 38, "at 15° from [11−1]": "over 50"}, "hole_density_of_states_mass_mₑ": 17, "effective_density_of_valence_states_at_300_K_per_cm3": 1.8e+21, "valence_top_at": "zone-boundary point k = (−0.5, 0.5, 0.5)", "distance_to_the_next_valence_band_eV": 0.01}, "structure": {"cell": {"a": 7.348, "b": 7.366, "c": 8.674, "alpha": 92.48, "beta": 103.45, "gamma": 119.6}, "sites": [["C", "2i", 0.1619, 0.4343, 0.22], ["C", "2i", 0.2675, 0.8189, 0.203], ["C", "2i", 0.337, 0.6603, 0.2496], ["H", "2i", 0.0403, 0.3869, 0.7953], ["H", "2i", 0.0145, 0.8711, 0.1721], ["H", "2i", 0.3742, 0.1207, 0.1726], ["H", "2i", 0.4255, 0.9505, 0.8019], ["O", "2i", 0.3431, 0.3372, 0.7583], ["O", "2i", 0.3655, 0.0864, 0.5271], ["O", "2i", 0.3885, 0.6223, 0.5257], ["O", "2i", 0.4529, 0.6732, 0.0205], ["N", "2i", 0.0045, 0.8985, 0.8265], ["N", "2i", 0.0395, 0.6318, 0.7702], ["N", "2i", 0.0644, 0.7617, 0.1879], ["N", "2i", 0.1399, 0.8415, 0.7998], ["N", "2i", 0.1887, 0.2722, 0.186], ["N", "2i", 0.4156, 0.0079, 0.1896], ["N", "2i", 0.4684, 0.7403, 0.4371], ["N", "2i", 0.4975, 0.3297, 0.8364]], "relaxed_in": "r²SCAN+rVV10", "starting_structure": "a measured one from the Crystallography Open Database"}, "ground_state": {"method": "r²SCAN+rVV10", "program": "dft", "energy_above_hull_meV_per_atom": 565, "magnetic_order": "none"}, "notes_on_the_results": {"notes": ["Holes, whose edge lies at the zone-boundary point k = (−0.5, 0.5, 0.5): 18.8 mₑ at 15° from [101], 37.7 at 17° from b and 60 at 15° from [11−1], with a harmonic mean of 31.1. Their density-of-states mass, with all bands and valleys, is 17.2 mₑ. At the edge's own wavevector, the next band lies 0.13 eV lower. Among the states within 0.1 eV of the edge, that vertical distance falls to about 0.01 eV.", "The remaining notes are on the crystal's structure and ground state.", "Its volume ends 5% smaller than in the measured structure from which it began. The calculation leaves out thermal and zero-point expansion."], "on_the_method": {"known_error": "We have no test on crystals of molecules or on bands as narrow as its electrons' and holes', whose masses depend strongly on the functional, and whose real carriers often hop as small polarons."}}, "run_times": {"this_property": ["r²SCAN+rVV10 single point with band energies, 4 runs (38 atoms, 3×3×3 k-mesh): from 12 s (bands at 74 k-points) to 40 s (bands at 320 k-points) on 16 vCPUs, summing to 97 s.", "BoltzTraP2, band interpolation and Boltzmann transport (38 atoms, 12 bands, 333 irreducible k-points): 5 s on 4 vCPUs (Intel Xeon).", "Together these used 26 vCPU-minutes."]}}